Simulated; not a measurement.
{"formula": "BaAl(BO3)F2", "space_group": "P-62c", "property": "surface energy and band edges", "of": {"face": "(1 0 -1 0)", "termination": "half a plane of Ba, with O at 0.23 Å beneath it as cut"}, "method": {"name": "r²SCAN on a slab, with HSE06 for the band edges that are marked so", "program": "dft", "known_error": "In our tests on ten faces, ionisation energies were on average 0.4 eV off in HSE06 and 0.8 in r²SCAN, and up to 1.1 and 1.7 too low (MgO), and seven faces' affinities 0.3 and 0.4 eV off on average, and up to 0.9 and 1.2; the surface energy is untested."}, "notes": ["The band edges are the crystal's own, and leave out the face's states in the gap.", "The cut leaves half of one plane on each side, and a face that ends in a whole plane can have very different values.", "The cut breaks 13.1 Ba–F (2.87 Å), 13.1 Ba–O (2.93 Å) and 4.4 Al–O (1.79 Å) bonds per nm², for the two new faces together.", "The slab is bare and stoichiometric. A learned potential (PET-OMat) chose its cut and starting positions, from which r²SCAN relaxed it, with its middle held. A reconstruction may have been missed.", "The remaining notes are on the crystal's structure and ground state.", "The gap in r²SCAN is typically 20 to 30% too narrow, by our tests."], "caution": "Some of these results are doubtful; see the notes after them.", "structure": {"cell": {"a": 4.887, "c": 9.373}, "sites": [["Ba", "2a", 0, 0, 0], ["Al", "2c", "1/3", "2/3", 0.25], ["B", "2d", "2/3", "1/3", 0.25], ["O", "6h", 0.3829, 0.0555, 0.25], ["F", "4f", "1/3", "2/3", 0.0538]], "relaxed_in": "r²SCAN", "starting_structure": "a measured one from the Crystallography Open Database", "slab": {"atoms": 80, "thickness_A": 21.2, "surface_cell": {"a": 4.89, "b": 9.37, "gamma": 90.0}}}, "values": {"surface_energy_J_per_m2": 0.86, "ionisation_energy_eV": 6.23, "electron_affinity_eV": -0.97, "ionisation_energy_hse06_eV": 7.11, "electron_affinity_hse06_eV": -1.19, "filled_surface_states_above_valence_top_eV": 1.08, "tensile_surface_stress_averaged_over_directions_N_per_m": 0.1, "outer_atoms_move_out_from_slab_middle_A": {"Ba": -0.19}}, "ground_state": {"method": "r²SCAN", "program": "dft", "energy_above_hull_meV_per_atom": 0, "magnetic_order": "none"}, "notes_on_the_results": {"notes": ["Relaxing moves F atoms by up to 2.2 Å, so the values are of a face that has rearranged, and may no longer end as it was cut.", "The slab's lowest empty level lies 1.3 eV below the crystal's conduction band. It isn't counted as a state of the face, since it is bound by under 0.7 eV, if at all, and so probably spreads into the vacuum.", "The gap is wider than any in our tests, so the band edges may be off by more than in those.", "The remaining notes are on the crystal's structure and ground state.", "The crystal's relaxation began in space group P-6 with 16 atoms in the primitive cell, and ended within 0.03 Å of the higher symmetry of space group P-62c."]}, "run_times": {"this_property": ["The learned potential PET-OMat, first guess at the structure, which DFT may not use (16 atoms): 10 s on 4 vCPUs (AMD EPYC).", "The learned potential PET-OMat, screening and relaxations of candidate slabs, 4 runs: from 3.7 min (at most 128 atoms, 1 face) to 9.5 min (at most 128 atoms, 13 faces) on 16 vCPUs (AMD EPYC), summing to 23 min.", "r²SCAN single point, 6 runs (cell with vacuum): from 20 s (48 atoms, 25 k-points) to 64 s (80 atoms, 15 k-points) on 16 vCPUs (AMD EPYC), summing to 4.1 min.", "r²SCAN single point, 7 runs: from 10 s (16 atoms, 75 k-points) to 54 s (48 atoms, 6 k-points, cell with vacuum) on 4 vCPUs (AMD EPYC), summing to 3.5 min.", "r²SCAN relaxation in a fixed cell, 6 runs (cell with vacuum): from 8 s (32 atoms, 16 k-points, 4 steps) to 64 s (96 atoms, 8 k-points, 8 steps) on 16 vCPUs (AMD EPYC), summing to 4.1 min.", "r²SCAN single point with band energies, 3 runs (cell with vacuum): from 38 s (48 atoms, 25 k-points, bands at 14 k-points) to 2.4 min (96 atoms, 10 k-points, bands at 18 k-points) on 16 vCPUs (AMD EPYC), summing to 5.2 min.", "r²SCAN single point with band energies, 2 runs (16 atoms, bands at 1 k-point): 10 s (32 k-points) and 10 s (75 k-points) on 4 vCPUs (AMD EPYC).", "HSE06 single point with band energies (16 atoms, 32 k-points, bands at 2 k-points): 19 s on 16 vCPUs (AMD EPYC).", "HSE06 single point, 3 runs (cell with vacuum): from 65 s (32 atoms, 9 k-points) to 12 min (48 atoms, 6 k-points) on 16 vCPUs (AMD EPYC), summing to 25 min.", "Together these used 17 vCPU-hours.", "These runs were for 3 cuts of its faces together."]}}